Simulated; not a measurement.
{"formula": "BaCa2Te3", "space_group": "P-3m1", "property": "electronic permittivity and Born charges", "method": {"name": "HSE06 perturbation theory, with the ions held, on the structure from r²SCAN+rVV10", "program": "dft", "known_error": "In our tests of HSE06 on 19 crystals without moments, the electronic permittivity was typically 2% from the measured one, and at worst 35% too low."}, "notes": ["The indices and the reflectance, at normal incidence, hold well below the gap and above the vibrations, and the polarisability is by Clausius and Mossotti's relation. A single permittivity is a mean over directions, and the single index and the reflectance follow from the mean electronic permittivity. The principal indices are listed lowest first, and the birefringence is their spread.", "Tensors have x along a and y in the plane of a and b, and a Born tensor is that of the atom at its site's listed position, with a row for each direction of the field. An element's sites are numbered in the structure's order.", "The structure's stability wasn't tested in HSE06.", "The values leave out spin–orbit coupling.", "The remaining notes are on the crystal's structure and ground state.", "The gap in r²SCAN+rVV10 is typically 20 to 30% too narrow, by our tests.", "With spin–orbit coupling a gap in r²SCAN+rVV10 is usually too narrow, so it needn't be nearer the real one than the gap without."], "caution": "Some of these results are doubtful; see the notes after them.", "structure": {"cell": {"a": 4.638, "c": 11.419}, "sites": [["Ba", "1a", 0, 0, 0], ["Ca", "2d", "1/3", "2/3", 0.3439], ["Te", "1b", 0, 0, 0.5], ["Te", "2d", "1/3", "2/3", 0.8104]], "relaxed_in": "r²SCAN+rVV10", "starting_structure": "a calculated one from the Alexandria database"}, "values": {"electronic_permittivity": 5.69, "refractive_index": 2.39, "principal_refractive_indices": [2.379, 2.379, 2.399], "birefringence": 0.02, "reflectance_below_the_gap": 0.167, "electronic_polarisability_Å3_per_formula_unit": 31.0, "electronic_permittivity_tensor": [[5.66, 0, 0], [0, 5.66, 0], [0, 0, 5.75]], "born_charges_e": [{"site": "Ba", "mean": 2.56, "tensor": [[2.43, 0, 0], [0, 2.43, 0], [0, 0, 2.81]]}, {"site": "Ca", "mean": 2.36, "tensor": [[2.41, 0, 0], [0, 2.41, 0], [0, 0, 2.25]]}, {"site": "Te1", "mean": -2.39, "tensor": [[-2.44, 0, 0], [0, -2.44, 0], [0, 0, -2.29]]}, {"site": "Te2", "mean": -2.44, "tensor": [[-2.41, 0, 0], [0, -2.41, 0], [0, 0, -2.51]]}]}, "ground_state": {"method": "r²SCAN+rVV10", "program": "dft", "energy_above_hull_meV_per_atom": 25, "magnetic_order": "none"}, "notes_on_the_results": {"notes": ["Those differ slightly, which adds to the error of any difference between the runs, and can by itself fail a check.", "The field's k-mesh was a little too coarse. So HSE06's response is corrected by two thirds of the change that r²SCAN shows from that mesh to a converged one, since HSE06's electronic permittivity changed by about that share in our tests. Uncorrected, the mean electronic permittivity is 5.62."]}, "run_times": {"this_property": ["HSE06 single point (6 atoms, 36 k-points): 9 s on 16 vCPUs (Intel Xeon).", "HSE06 DFPT permittivity and Born charges with their ground state (6 atoms, 36 k-points): 4.5 min on 16 vCPUs (AMD EPYC).", "r²SCAN DFPT permittivity and Born charges with their ground state (6 atoms, 36 k-points): 33 s on 4 vCPUs (AMD EPYC).", "r²SCAN DFPT permittivity and Born charges with their ground state (6 atoms, 72 k-points, further k-points of its own for the field's response): 84 s on 4 vCPUs (Intel Xeon).", "Together these used 82 vCPU-minutes."]}}